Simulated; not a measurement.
{"formula": "Ag4S2F", "space_group": "Cmcm", "property": "plasma frequency and Fermi velocity", "method": {"name": "r²SCAN", "program": "The DFT code and BoltzTraP2 26.3.1", "known_error": "In our tests on 28 metals, its plasma frequencies missed the measured ones by 13% in the median and were mostly too high, most of all in the magnets Fe and FeSn, at 1.7 and 2.6 times the measured."}, "notes": ["BoltzTraP2 interpolated the bands from 408 irreducible k-points. The sums over the Fermi surface are at 300 K, without spin–orbit coupling. The plasma frequency is Drude's, unscreened. All electrons are taken to have one mean free path λ, which isn't calculated. Correlations that make electrons heavier are left out."], "caution": "Some of these results are doubtful; see the notes after them.", "values": {"plasma_frequency_eV": 2.84, "rms_fermi_velocity_1e5_m_per_s": 4.93, "resistivity_times_mean_free_path_1e-16_ohm_m2": 32.0, "lowest_plasma_frequency_eV": 0.66, "highest_plasma_frequency_eV": 4.75, "resistivity_times_mean_free_path_along_best_axis_1e-16_ohm_m2": 11.6, "resistivity_times_mean_free_path_along_worst_axis_1e-16_ohm_m2": 510}, "structure": {"cell": {"a": 3.611, "b": 8.637, "c": 15.964}, "sites": [["Ag", "4a", 0, 0, 0], ["Ag", "4c", 0, 0.4082, 0.25], ["Ag", "8f", 0, 0.3132, 0.6365], ["S", "8f", 0, 0.3947, 0.0948], ["F", "4c", 0, 0.1176, 0.25]], "relaxed_in": "r²SCAN", "starting_structure": "a calculated one from the Alexandria database"}, "ground_state": {"method": "r²SCAN", "program": "dft", "energy_above_hull_meV_per_atom": 29, "magnetic_order": "none"}, "notes_on_the_results": {"notes": ["The plasma frequency is 4.75 eV along a, 1.06 along c and 0.66 along b, with a root mean square of 2.84. On their own k-mesh, these sums have 0.23 states per eV and atom at the Fermi level.", "The resistivity times λ is 11.6 × 10⁻¹⁶ Ω m² along a, 181 along c and 510 along b, with a harmonic mean of 32.0.", "Its free electrons move almost only along one direction. Such a metal often opens a gap by a Peierls distortion, which needs a larger cell or less symmetry than the relaxation allows.", "The remaining notes are on the crystal's structure and ground state.", "The crystal's relaxation moved far from the starting structure."]}, "run_times": {"this_property": ["r²SCAN single point with band energies, 5 runs (14 atoms, 192 k-points): from 15 s (bands at 408 k-points) to 60 s (bands at 320 k-points) on 16 vCPUs, summing to 2.9 min.", "BoltzTraP2, band interpolation and Boltzmann transport, 3 runs (14 atoms, 4 bands): from 2 s (76 irreducible k-points) to 3 s (408 irreducible k-points) on 4 vCPUs (AMD EPYC), summing to 7 s.", "Together these used 46 vCPU-minutes."]}}